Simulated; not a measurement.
{"formula": "Ag3Ni2F7", "space_group": "I4/mmm", "property": "refractive index and optical absorption", "method": {"name": "r²SCAN+U by independent particles, moved to HSE06's gap, without excitons, local fields, phonons or spin–orbit coupling", "program": "dft", "known_error": "We have no test on magnets, and in our tests on 54 other crystals with direct gaps over 1.2 eV, it missed the refractive index measured below the gap by 3% on average."}, "notes": ["In a magnet one shift for all transitions is crude, and those within an ion's own shell, which colour many such crystals, are missing.", "The onsets share the error of HSE06's gap. In our tests on 44 magnetic insulators of 3d metals, HSE06 missed the measured gap, mostly an edge of absorption, by 0.7 eV on average, and was usually too wide.", "The remaining notes are on the crystal's structure and ground state.", "In our tests on five chlorides and bromides, the gap in r²SCAN with a U was up to 1.5 eV too narrow. We have tested no fluoride, whose gap may be several eV too narrow.", "r²SCAN+U can choose the wrong magnetic order, or give one to a crystal that really has none."], "structure": {"cell": {"a": 3.945, "c": 19.953}, "sites": [["Ag", "2a", 0, 0, 0], ["Ag", "4e", 0, 0, 0.1868], ["Ni", "4e", 0, 0, 0.4003], ["F", "2b", 0, 0, 0.5], ["F", "4e", 0, 0, 0.3011], ["F", "8g", 0, 0.5, 0.0971]], "relaxed_in": "r²SCAN+U (U = 2.4 eV on Ni)", "starting_structure": "a calculated one from the Alexandria database"}, "values": {"refractive_index_at_long_wavelengths": 1.68, "electronic_permittivity": 2.84, "refractive_index_at_589_nm": 1.71, "birefringence_at_long_wavelengths": 0.003, "birefringence_at_589_nm": 0.003, "abbe_number": 41, "onset_of_direct_absorption_at_1_per_μm_eV": 4.07, "onset_above_band_gap_eV": 0.76, "onset_of_direct_absorption_at_10_per_μm_eV": 5.87, "direct_absorption_at_589_nm_per_μm": 0, "efficiency_of_an_ideal_solar_cell_0.5_μm_thick_by_direct_absorption_percent": 0.1}, "ground_state": {"method": "r²SCAN+U", "program": "dft", "energy_above_hull_meV_per_atom": 33, "magnetic_order": "antiferromagnetic"}, "notes_on_the_results": {"notes": ["Every transition is moved up by 1.41 eV, which makes the least direct gap 3.48 eV, as in HSE06. The band gap in HSE06 is 3.31 eV, and without phonons nothing is absorbed between the two.", "The transition across r²SCAN+U's least direct gap is forbidden or nearly so: its Kane energy 2|p|²/m is under 0.01 eV. The first transition at that point whose mean Kane energy is 1 eV or more lies 2.40 eV higher.", "Direct absorption that is under 1 per μm, but can still matter in a thick piece, begins at the least direct gap of 3.48 eV.", "The polarisations' onsets lie close together: their spread, from where one reaches 1 per μm to where all do, is 0.06 eV.", "Up to 10 eV, the mean ε₂, smoothed, has a peak of 3.0 at 7.6 eV."]}, "run_times": {"this_property": ["HSE06 single point with band energies (24 atoms, 24 k-points, bands at 2 k-points, spin-polarised): 1.8 min on 16 vCPUs (AMD EPYC).", "r²SCAN+U single point with independent-particle optics, 2 runs (24 atoms, 128 k-points, spin-polarised): 64 s (1 k-point for the optics, 54 empty bands) and 18 min (89 empty bands) on 16 vCPUs (AMD EPYC).", "Together these used 5.5 vCPU-hours."]}}